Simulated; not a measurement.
{"formula": "Ba4Ta2O9", "space_group": "P6_3/m", "property": "quasiparticle band gap", "method": {"name": "G₀W₀ from r²SCAN, without phonons or spin–orbit coupling, but for the values that name the coupling", "program": "dft", "known_error": "In our tests on 47 oxides of early transition metals, G₀W₀ from r²SCAN was nearly always too wide: by 0.3 eV on average against ten band gaps, and by 1.2 against 37 edges of absorption. With Ti, V or Cr that is probably partly because our basis is incomplete."}, "notes": ["For the gap with spin–orbit coupling, each band edge is moved as the coupling moves it in r²SCAN.", "Excitons absorb light below this gap: by some tens of meV in a covalent semiconductor, by up to several tenths of an eV in an oxide, and by 1 to 4 eV where molecular ions or separate groups, such as NO₂⁻ or VO₄³⁻, hold them.", "The DFT code gives the quasiparticle levels, and our own scripts extrapolate them in plane waves and k-points and interpolate them onto a denser mesh of k-points."], "caution": "Some of these results are doubtful; see the notes after them.", "structure": {"cell": {"a": 6.095, "c": 16.527}, "sites": [["Ba", "2a", 0, 0, 0.25], ["Ba", "2b", 0, 0, 0], ["Ba", "4f", "1/3", "2/3", 0.1336], ["Ta", "4f", "1/3", "2/3", 0.6596], ["O", "6h", 0.4739, 0.046, 0.25], ["O", "12i", 0.1089, 0.3562, 0.6084]], "relaxed_in": "r²SCAN", "starting_structure": "a calculated one from the Materials Project"}, "values": {"band_gap_eV": 6.09, "gap_type": "indirect, but nearly direct", "valence_top_at": "M", "conduction_bottom_at": "Γ", "least_direct_gap_eV": 6.13, "least_direct_gap_at": "Γ", "numerical_error_eV": 0.1, "quasiparticle_weight_at_valence_top": 0.77, "quasiparticle_weight_at_conduction_bottom": 0.85, "gap_between_the_same_states_in_r²SCAN_eV": 4.64, "gap_between_the_same_states_with_bare_exchange_eV": 13.3, "band_gap_with_spin_orbit_eV": 6.08, "least_direct_gap_with_spin_orbit_eV": 6.12}, "ground_state": {"method": "r²SCAN", "program": "dft", "energy_above_hull_meV_per_atom": 0, "band_gap_eV": 4.59, "band_gap_with_spin_orbit_eV": 4.58, "magnetic_order": "none"}, "notes_on_the_results": {"notes": ["Other k-points, in another valley or along a flat band, lie so near an edge in energy that whether the gap is direct is too close to tell. Taken at face value, the valence band is 0.04 eV lower at Γ than at M.", "In r²SCAN the conduction-band bottom lies elsewhere, at M. G₀W₀ puts the band there 0.11 eV above its own bottom.", "On 9 k-points, with the screening and the empty bands cut off at 100 eV, G₀W₀'s gap is an unconverged 5.52 eV. Extrapolating the mesh, from 4 and 9 points, changes that by +0.01 eV. Extrapolating the basis, by runs with harder PAW files and cutoffs of up to 260 eV on a coarser mesh, and by a remainder that is fitted to higher cutoffs in small cells, changes it by +0.56 eV. The numerical error is about ±0.10 eV, mostly from the basis.", "Spin–orbit coupling changes r²SCAN's gap by under 0.02 eV."]}, "run_times": {"this_property": ["G₀W₀@r²SCAN quasiparticle energies with their ground state, 3 runs (30 atoms): from 28 s (1 k-point, 1,327 bands, 100 eV screening cutoff) to 68 s (4 k-points, 1,327 bands, 100 eV screening cutoff) on 4 vCPUs (AMD EPYC), summing to 2.6 min.", "G₀W₀@r²SCAN quasiparticle energies with their ground state, 2 runs (30 atoms): 48 s (9 k-points, 1,327 bands, 100 eV screening cutoff) and 62 s (1 k-point, 2,707 bands, 165 eV screening cutoff) on 16 vCPUs (AMD EPYC).", "G₀W₀@r²SCAN quasiparticle energies with their ground state (30 atoms, 1 k-point, 5,210 bands, 260 eV screening cutoff): 2.4 min on 60 vCPUs (AMD EPYC).", "r²SCAN single point with band energies (30 atoms, 32 k-points, bands at 2 k-points): 19 s on 4 vCPUs (AMD EPYC).", "r²SCAN+SOC single point with band energies (30 atoms, 32 k-points, with a search for the band edges over many further k-points): 34 s on 16 vCPUs (AMD EPYC).", "Together these used 3.2 vCPU-hours."]}}